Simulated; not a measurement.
{"material": "amorphous Al₀.₆Ta₀.₄O₁.₉ on monolayer WSe₂", "family": "amorphous insulators on monolayer channels", "design": {"channel": "WSe2", "host": "Al", "guest": "Ta", "share": 0.4, "nitrogen": 0}, "what": "one cell of amorphous Al₀.₆Ta₀.₄O₁.₉", "formula": "Al23Ta15O72", "method": "Quenched from the melt with the learned potential PET-MAD, which also gave the vibrations, and relaxed with its cell in r²SCAN (our DFT code). The gap with vibrations is from one snapshot, so its difference from the gap at rest is noisy. A gap is at Γ. It passes over one filled level for every 20 anions, and up to as many empty ones that are spread over fewer than ten atoms. The optical permittivity is from r²SCAN in VASP.", "check_against_measurements": {"summary": "This method failed its check, against 20 barriers for holes by photoemission on MoS₂ and WS₂ of one or more layers. A change of insulator was 1.31 eV off (root mean square), where 0.5 was allowed and predicting no change gives 1.28. The values were 1.0 eV off, and the worst, one each of TiO₂ and ZnO, 2.5 eV. Three changes of channel on silica were 0.95 eV off, against 0.57. Six conduction edges by internal photoemission were from 0.4 eV too low to 1.4 eV too high. These figures are from before hydrogen was tethered to the anions in the melt. The channel's gap, which the barrier for electrons subtracts, is unchecked, as are the density, the permittivity and the bonds.", "properties": {}}, "caveats": ["By our own rule, a cell is partly crystallised if its cations' strongest Bragg peak is over half a perfect crystal's. Glassy ones have 0.15 to 0.4 of it, and some lie between.", "The hybrid's gaps of these glasses can miss those of real films by about 2 eV either way. Silica's is 9.9 eV against a measured 8.9 (Afanas'ev and Stesmans, 2000)."], "quench_ps": 13.8, "partly_crystallised": false, "density_g_cm3": 5.089, "optical_permittivity_zz": 3.201, "gap_ev": {"r2scan": 4.29, "hse06": 5.424, "dielectric_dependent_pbe0": 6.806, "dielectric_dependent_pbe0_with_vibrations": 6.441}, "cations": {"Al": {"anions_around": 4.478, "median_bond_angstrom": 1.809}, "Ta": {"anions_around": 5.667, "median_bond_angstrom": 1.973}}, "largest_force_left_ev_angstrom": 0.04, "structure_from_learned_potential": {"lattice_angstrom": [[11.45, 0.0, 0.0], [0.0, 11.45, 0.0], [0.0, 0.0, 11.45]], "sites_fractional": [["O", 0.9972, 0.9476, 0.9535], ["O", 0.5081, 0.4203, 0.487], ["O", 0.9366, 0.5267, 0.643], ["O", 0.4477, 0.6161, 0.2998], ["O", 0.4096, 0.8711, 0.9237], ["Al", 0.8135, 0.1831, 0.3401], ["O", 0.8715, 0.7358, 0.6262], ["O", 0.7069, 0.8849, 0.0845], ["O", 0.0269, 0.9335, 0.7053], ["Ta", 0.5791, 0.7228, 0.6947], ["O", 0.0853, 0.8406, 0.2476], ["Al", 0.7626, 0.0221, 0.1333], ["O", 0.4196, 0.799, 0.707], ["O", 0.071, 0.3561, 0.789], ["Al", 0.4191, 0.4874, 0.379], ["O", 0.8405, 0.4935, 0.8359], ["Al", 0.6888, 0.4623, 0.7782], ["Ta", 0.0904, 0.5754, 0.1924], ["Al", 0.3374, 0.3991, 0.1171], ["Al", 0.1424, 0.8412, 0.5945], ["Al", 0.4194, 0.4727, 0.606], ["O", 0.8601, 0.8082, 0.3988], ["O", 0.3384, 0.1516, 0.9777], ["Al", 0.9929, 0.2924, 0.1284], ["O", 0.708, 0.4366, 0.623], ["O", 0.5398, 0.7416, 0.0837], ["O", 0.372, 0.6418, 0.9008], ["O", 0.7049, 0.627, 0.7502], ["O", 0.7474, 0.3005, 0.427], ["O", 0.6561, 0.0393, 0.4622], ["O", 0.2869, 0.7835, 0.5036], ["Al", 0.9559, 0.0956, 0.9625], ["O", 0.1724, 0.6069, 0.3296], ["O", 0.2717, 0.2605, 0.1593], ["O", 0.3677, 0.373, 0.7065], ["O", 0.913, 0.3241, 0.0003], ["Ta", 0.655, 0.0623, 0.6355], ["Ta", 0.9907, 0.9427, 0.3294], ["Ta", 0.0688, 0.207, 0.4168], ["O", 0.7025, 0.1128, 0.2493], ["O", 0.3185, 0.7789, 0.1585], ["O", 0.9387, 0.2395, 0.2638], ["O", 0.3201, 0.5295, 0.496], ["O", 0.9526, 0.7154, 0.8415], ["O", 0.4358, 0.1149, 0.2156], ["Ta", 0.3592, 0.2626, 0.8296], ["O", 0.8881, 0.9819, 0.2102], ["Al", 0.3164, 0.7717, 0.8371], ["O", 0.1949, 0.8303, 0.936], ["O", 0.5628, 0.0354, 0.0023], ["O", 0.9708, 0.1606, 0.8242], ["O", 0.0951, 0.0686, 0.3173], ["O", 0.7331, 0.3063, 0.8407], ["Ta", 0.5607, 0.8716, 0.9684], ["Al", 0.7942, 0.8346, 0.5392], ["O", 0.6973, 0.0644, 0.7965], ["Ta", 0.9174, 0.3445, 0.839], ["Al", 0.4647, 0.1384, 0.0668], ["Al", 0.9546, 0.6394, 0.5405], ["O", 0.5076, 0.1956, 0.8234], ["O", 0.0414, 0.9173, 0.4951], ["O", 0.4736, 0.5013, 0.0738], ["Al", 0.3592, 0.2363, 0.301], ["Ta", 0.0517, 0.8411, 0.8391], ["O", 0.1865, 0.7799, 0.7374], ["Ta", 0.1812, 0.8414, 0.1059], ["O", 0.3403, 0.3826, 0.9507], ["O", 0.6447, 0.7978, 0.5671], ["O", 0.4953, 0.5959, 0.6468], ["Ta", 0.3798, 0.9092, 0.5736], ["Al", 0.2244, 0.6475, 0.4649], ["O", 0.6237, 0.2161, 0.6108], ["O", 0.4958, 0.2095, 0.3959], ["Al", 0.9627, 0.0229, 0.5836], ["O", 0.1013, 0.6902, 0.0761], ["O", 0.0624, 0.1512, 0.5856], ["O", 0.86, 0.5649, 0.4436], ["Al", 0.089, 0.2102, 0.7312], ["Al", 0.6461, 0.7911, 0.1929], ["Ta", 0.5469, 0.0442, 0.3391], ["Al", 0.4393, 0.5073, 0.9196], ["Al", 0.8639, 0.628, 0.7501], ["Al", 0.2149, 0.1445, 0.0743], ["O", 0.7, 0.6763, 0.2643], ["O", 0.2159, 0.9987, 0.1139], ["O", 0.0633, 0.1703, 0.0545], ["O", 0.2325, 0.18, 0.772], ["Al", 0.5965, 0.294, 0.4808], ["O", 0.4228, 0.9784, 0.4298], ["O", 0.5738, 0.902, 0.2674], ["Ta", 0.8505, 0.405, 0.5473], ["O", 0.9933, 0.3472, 0.4587], ["O", 0.0953, 0.6918, 0.538], ["O", 0.9418, 0.6187, 0.2347], ["O", 0.2711, 0.5413, 0.1331], ["Al", 0.8321, 0.6637, 0.3271], ["O", 0.2264, 0.2411, 0.3934], ["O", 0.8017, 0.1088, 0.0085], ["O", 0.9086, 0.0947, 0.4353], ["O", 0.5078, 0.998, 0.6475], ["Ta", 0.6564, 0.1827, 0.9122], ["O", 0.8861, 0.3001, 0.6653], ["O", 0.6249, 0.8219, 0.8308], ["Ta", 0.411, 0.6383, 0.1464], ["O", 0.3958, 0.3861, 0.2695], ["O", 0.5708, 0.2467, 0.0395], ["O", 0.5538, 0.462, 0.8396], ["O", 0.0736, 0.4172, 0.1553], ["O", 0.2441, 0.9725, 0.6165], ["O", 0.8128, 0.9748, 0.6071]]}, "structure_after_r2scan": {"lattice_angstrom": [[11.161, 0.062, -0.109], [0.062, 11.581, 0.297], [-0.109, 0.297, 11.334]], "sites_fractional": [["O", 0.0158, 0.9399, 0.9883], ["O", 0.5145, 0.4224, 0.4801], ["O", 0.9424, 0.523, 0.6449], ["O", 0.4446, 0.6215, 0.2753], ["O", 0.4323, 0.8929, 0.8954], ["Al", 0.8215, 0.1856, 0.347], ["O", 0.8744, 0.7289, 0.6247], ["O", 0.7244, 0.8787, 0.0651], ["O", 0.0094, 0.9458, 0.7428], ["Ta", 0.5769, 0.7074, 0.6881], ["O", 0.0785, 0.8459, 0.2489], ["Al", 0.7366, 0.0172, 0.1458], ["O", 0.4173, 0.7951, 0.6987], ["O", 0.0696, 0.3528, 0.8355], ["Al", 0.4296, 0.4937, 0.3618], ["O", 0.8355, 0.485, 0.8391], ["Al", 0.6893, 0.4478, 0.7658], ["Ta", 0.081, 0.5911, 0.167], ["Al", 0.3314, 0.411, 0.1107], ["Al", 0.1531, 0.8169, 0.5858], ["Al", 0.4137, 0.4704, 0.5898], ["O", 0.8606, 0.8019, 0.4007], ["O", 0.3328, 0.1622, 0.9833], ["Al", 0.996, 0.2978, 0.1412], ["O", 0.7111, 0.4062, 0.6138], ["O", 0.5346, 0.7657, 0.0724], ["O", 0.3816, 0.6554, 0.9096], ["O", 0.7079, 0.6044, 0.7169], ["O", 0.7649, 0.2997, 0.433], ["O", 0.6594, 0.0269, 0.4735], ["O", 0.2887, 0.7749, 0.4906], ["Al", 0.9532, 0.0832, 0.9848], ["O", 0.1611, 0.6188, 0.307], ["O", 0.2603, 0.2749, 0.161], ["O", 0.3618, 0.3714, 0.6941], ["O", 0.8861, 0.3259, 0.0317], ["Ta", 0.6523, 0.0438, 0.6458], ["Ta", 0.985, 0.938, 0.3403], ["Ta", 0.0791, 0.1944, 0.4274], ["O", 0.7053, 0.1347, 0.2545], ["O", 0.3011, 0.7799, 0.1444], ["O", 0.9577, 0.2371, 0.2811], ["O", 0.3186, 0.5253, 0.4707], ["O", 0.9469, 0.7093, 0.8431], ["O", 0.4339, 0.1311, 0.2226], ["Ta", 0.3475, 0.2678, 0.827], ["O", 0.878, 0.9883, 0.2226], ["Al", 0.3256, 0.7887, 0.8363], ["O", 0.2134, 0.8536, 0.9295], ["O", 0.568, 0.0397, 0.0289], ["O", 0.9584, 0.1599, 0.8468], ["O", 0.1035, 0.0552, 0.3412], ["O", 0.7331, 0.2929, 0.8335], ["Ta", 0.5889, 0.8902, 0.939], ["Al", 0.7919, 0.8317, 0.5404], ["O", 0.6628, 0.0225, 0.8254], ["Ta", 0.912, 0.3378, 0.8718], ["Al", 0.4628, 0.1426, 0.0724], ["Al", 0.9544, 0.6378, 0.5368], ["O", 0.4997, 0.193, 0.8216], ["O", 0.0308, 0.9014, 0.517], ["O", 0.4713, 0.5047, 0.0689], ["Al", 0.3636, 0.2458, 0.3041], ["Ta", 0.0518, 0.8318, 0.8533], ["O", 0.1776, 0.7751, 0.7415], ["Ta", 0.1646, 0.8657, 0.0986], ["O", 0.3363, 0.3913, 0.941], ["O", 0.637, 0.7985, 0.5632], ["O", 0.4782, 0.5944, 0.6346], ["Ta", 0.3828, 0.9016, 0.5574], ["Al", 0.2245, 0.6456, 0.441], ["O", 0.6416, 0.1974, 0.621], ["O", 0.5148, 0.2126, 0.4058], ["Al", 0.9634, 0.0126, 0.5995], ["O", 0.0827, 0.716, 0.0493], ["O", 0.0617, 0.1399, 0.5961], ["O", 0.8657, 0.5599, 0.4386], ["Al", 0.0632, 0.2193, 0.7372], ["Al", 0.6452, 0.8016, 0.1803], ["Ta", 0.5593, 0.06, 0.3422], ["Al", 0.4408, 0.5108, 0.9141], ["Al", 0.867, 0.619, 0.7504], ["Al", 0.2122, 0.1555, 0.0839], ["O", 0.6873, 0.6881, 0.2696], ["O", 0.2224, 0.0101, 0.1271], ["O", 0.0557, 0.1733, 0.0683], ["O", 0.2168, 0.19, 0.7717], ["Al", 0.6185, 0.3043, 0.5004], ["O", 0.435, 0.9654, 0.4089], ["O", 0.62, 0.9371, 0.2443], ["Ta", 0.8727, 0.3998, 0.5486], ["O", 0.0083, 0.3413, 0.4669], ["O", 0.1014, 0.678, 0.5297], ["O", 0.9291, 0.6308, 0.2161], ["O", 0.2606, 0.5511, 0.1118], ["Al", 0.8281, 0.6647, 0.3216], ["O", 0.2375, 0.2336, 0.4019], ["O", 0.795, 0.1023, 0.0164], ["O", 0.9072, 0.0851, 0.4454], ["O", 0.4946, 0.0004, 0.6388], ["Ta", 0.6489, 0.1757, 0.9172], ["O", 0.9224, 0.2998, 0.6768], ["O", 0.6352, 0.7865, 0.8256], ["Ta", 0.4069, 0.6527, 0.1169], ["O", 0.4002, 0.3901, 0.2624], ["O", 0.5692, 0.2512, 0.0331], ["O", 0.5538, 0.4658, 0.8304], ["O", 0.0604, 0.4328, 0.1469], ["O", 0.2415, 0.9573, 0.5994], ["O", 0.8101, 0.9608, 0.623]]}, "run_times": ["r²SCAN and HSE06 on the channel in our DFT code, 2 runs (3 to 12 atoms): 24 to 45 s each on 16 vCPUs (AMD EPYC, Intel Xeon).", "melt, quench and vibrations of the glass with PET-MAD, 6 runs (110 atoms): 2,132 to 2,252 s each on 4 vCPUs (AMD EPYC).", "r²SCAN relaxation of the glass in our DFT code, 6 runs (110 atoms): 205 to 323 s each on 16 vCPUs (AMD EPYC, Intel Xeon).", "levels of the glass in our DFT code, once with HSE06 and twice with dielectric-dependent PBE0, 6 runs (110 atoms): 183 to 778 s each on 16 vCPUs (AMD EPYC, Intel Xeon).", "melt and quench of the film with PET-MAD, 16 runs (140 atoms): 968 to 2,696 s each on 4 vCPUs (AMD EPYC, Intel Xeon).", "relaxation of the sheet on the film with PET-MAD and D3, 16 runs (176 atoms): 265 to 704 s each on 4 vCPUs (AMD EPYC, Intel Xeon).", "r²SCAN+rVV10 relaxation of the stack in our DFT code, 16 runs (176 atoms): 73 to 151 s each on 16 vCPUs (AMD EPYC, Intel Xeon)."]}